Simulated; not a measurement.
{"formula": "NiPt8", "space_group": "I4/mmm", "property": "surface energy and work function", "of": {"face": "(1 0 0)", "terminations": ["3 Pt, with 3 Pt at 1.41 Å beneath it as cut", "NiPt2, with 3 Pt at 1.37 Å beneath it as cut"]}, "method": {"name": "r²SCAN on a slab", "program": "dft", "known_error": "In our r²SCAN tests on four faces of Fe and Ni, work functions were 0.25 to 1.0 eV too low, and Fe's mean surface energy matched measurement; other magnets' are untested."}, "notes": ["The slab was started in the crystal's magnetic order, and no other was tried at the face.", "The surface stress is rough: in our test on one face of a metal, it went from 0.8 to 1.9 N/m with the mesh and the thickness.", "The moments are sizes, for each element's outermost atoms, however deep those lie. Each is within a sphere whose radius is about 0.4 of its atom's shortest bond, so a change in that bond at the face changes the value by that alone.", "The cut breaks 40.2 Pt–Pt (2.70 to 2.83 Å) and 15.5 Ni–Pt (2.72 to 2.74 Å) bonds per nm², for the two new faces together.", "The slab's two sides differ, so its energy and stress are their means, and any pair of numbers is in the order of the terminations.", "The slab is bare and stoichiometric. A learned potential (PET-OMat) chose its cut and starting positions, from which r²SCAN relaxed it, with its middle held. A reconstruction may have been missed, and no other thickness was tried.", "The values leave out spin–orbit coupling.", "The remaining notes are on the crystal's structure and ground state.", "r²SCAN can give a metal moments that are too large, or that the real one lacks, and can choose the wrong order."], "caution": "The crystal's structure or ground state is in some doubt; see the notes after the results.", "values": {"mean_surface_energy_J_per_m2": 2.05, "work_function_eV": [5.38, 4.97], "mean_tensile_surface_stress_averaged_over_directions_N_per_m": 1.2, "outer_atoms_move_out_from_slab_middle_A": [{"Pt": -0.15}, {"Ni": -0.21, "Pt": -0.15}], "moment_within_spheres_of_topmost_atoms_μB": [{"Ni": 1.23}, {"Ni": 1.29}], "their_moment_within_spheres_in_the_crystal_μB": [{"Ni": 1.27}, {"Ni": 1.27}]}, "structure": {"cell": {"a": 8.294, "c": 3.903}, "sites": [["Ni", "2a", 0, 0, 0], ["Pt", "8h", 0.3374, 0.3374, 0], ["Pt", "8i", 0.3289, 0, 0]], "relaxed_in": "r²SCAN", "starting_structure": "a calculated one from the Open Quantum Materials Database", "slab": {"atoms": 54, "thickness_A": 12.5, "surface_cell": {"a": 7.81, "b": 9.17, "gamma": 115.5}}}, "ground_state": {"method": "r²SCAN", "program": "dft", "energy_above_hull_meV_per_atom": 0, "magnetic_order": "ferromagnetic", "kind_of_order_is_decided_in_this_method": false}, "notes_on_the_results": {"notes": ["Another cut of this face gives 2.07 J/m².", "The remaining notes are on the crystal's structure and ground state.", "A distortion to a lower symmetry strains the crystal by up to 0.4%, which is averaged out in the structure that is given.", "Spin–orbit coupling takes the ground state's density of states at the Fermi level from 1.03 to 1.39 per eV per atom. So large a change may come from a sharp peak, and is then unreliable."]}, "run_times": {"this_property": ["The learned potential PET-OMat, first guess at the structure, which DFT may not use (18 atoms): 13 s on 4 vCPUs (Intel Xeon).", "The learned potential PET-OMat, screening and relaxations of candidate slabs, 3 runs (at most 96 atoms): from 35 s (1 face) to 1.9 min (8 faces) on 16 vCPUs (AMD EPYC), summing to 3.2 min.", "r²SCAN relaxation in a fixed cell, 4 runs (spin-polarised, cell with vacuum): from 90 s (36 atoms, 30 k-points, 4 steps) to 18 min (54 atoms, 20 k-points, 8 steps) on 16 vCPUs, summing to 30 min.", "r²SCAN single point, 7 runs (spin-polarised): from 1.7 min (18 atoms, 735 k-points) to 15 min (54 atoms, 42 k-points, cell with vacuum) on 16 vCPUs, summing to 39 min.", "Together these used 19 vCPU-hours.", "These runs were for 4 cuts of its faces together."]}}